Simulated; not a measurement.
{"formula": "Y4PtZn3", "space_group": "P4/mmm", "property": "optical response and colour of a metal", "method": {"name": "r²SCAN", "program": "dft", "known_error": "In our tests on 21 metals, its reflectance near 633 nm missed the measured one by 4 percentage points in the median, but by 19 to 28 in copper, TiN and AuAl₂, and in an earlier test by 38 in VN."}, "notes": ["The spectrum is that of independent particles, without local fields or spin–orbit coupling. The free electrons' damping isn't calculated, but taken as 0.1 eV. The transitions between bands are smeared by 0.1 eV, and their lifetimes, which would smooth peaks and dips, are left out.", "A reflectance is a flat surface's at normal incidence, and the colour is that of its mirror reflection in daylight. They and ε are means over polarisations. The film is free-standing and has that mean ε, and the sunlight is AM1.5G. The sphere is far smaller than the wavelength, and a value for a range is a mean over photon energy.", "The lowest plasmon is taken as the first energy at which ε₁ rises through zero with an ε₂ under 2, or under 5 if that zero is sharp. The strongest peak of energy loss can lie far higher. Over 8 eV ε₁ often grazes zero, so the plasmon can be many eV wide, and another zero could have counted. Its energy hasn't been tested against measurement."], "values": {"unscreened_plasma_energy_of_free_electrons_eV": 3.85, "least_unscreened_plasma_energy_over_polarisations_eV": 3.02, "polarisation_of_plasmon_and_onset": "across c", "lowest_plasmon_eV": 12.38, "interband_onset_eV": null, "reflectance_percent": {"450 nm": 44, "550 nm": 47, "633 nm": 51, "650 nm": 51}, "permittivity_at_633_nm": {"ε1": -1.5, "ε2": 15}, "interband_ε2": {"0.5 eV": 45, "0.75 eV": 30, "1 eV": 28, "1.25 eV": 23, "1.5 eV": 18, "2 eV": 14, "3 eV": 11, "5 eV": 6.9}, "plasmonic_quality_−ε1/ε2_at_633_nm": 0.1, "colour_CIELAB": {"L*": 74, "a*": 2, "b*": 4, "C*": 4}, "sunlight_absorbed_by_an_opaque_piece_percent": 45, "daylight_through_a_10_nm_film_percent": 33, "width_of_hyperbolic_range_eV": 0.0, "absorption_of_a_small_sphere_in_water_um2_per_um3": {"400 to 700 nm": 19, "700 to 1350 nm": 7.0}, "mean_interband_ε2_from_800_to_2500_nm": 27}, "structure": {"cell": {"a": 3.555, "c": 14.056}, "sites": [["Y", "2g", 0, 0, 0.1186], ["Y", "2g", 0, 0, 0.3733], ["Pt", "1c", 0.5, 0.5, 0], ["Zn", "1d", 0.5, 0.5, 0.5], ["Zn", "2h", 0.5, 0.5, 0.25]], "relaxed_in": "r²SCAN", "starting_structure": "a calculated one from the Alexandria database"}, "ground_state": {"method": "r²SCAN", "program": "dft", "energy_above_hull_meV_per_atom": 18, "magnetic_order": "none"}, "notes_on_the_results": {"notes": ["The free electrons' plasma energy is 3.85 eV (4.2 across c and 3.0 along c). The plasmon is given for light polarised across c, where the crystal conducts best. That polarisation's ε₁ first rises through zero at 2.19 eV, but with an ε₂ of 12 that is too damped to count as a plasmon. The lowest zero that is sharp, or has little loss, is the plasmon at 12.38 eV.", "For light polarised across c, the ε₂ of the transitions between bands is already over 1 at 0.3 eV, the lowest energy that is looked at, so no onset is given. A clear window, in which it stays under 1 just above the plasmon, is looked for only where the plasmon lies under 5 eV.", "The absorption of a small sphere of it in water has no strong, clear peak between 0.5 and 5 eV, but rises to 76 μm² per μm³ by 5 eV. The sphere's plasmon needs ε₁ near −3.5 and a small ε₂.", "From 2.19 eV to 2.69 eV, ε₁ is negative for one polarisation and positive for another, and that is the widest of several such stretches. But to count as hyperbolic it has to be larger in size than ε₂ in both, and no such range is 0.05 eV wide. Within that stretch it comes nearest at 2.44 eV, where ε is 0.79 + 12i across c and −1.3 + 12i along c."]}, "run_times": {"this_property": ["r²SCAN single point with independent-particle optics (8 atoms, 324 k-points, 162-point k-mesh for the optics, 128 bands, k·p interpolation between the k-points): 60 s on 4 vCPUs (AMD EPYC)."]}}